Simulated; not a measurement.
{"formula": "C6H8ClNO", "space_group": "P2_1/c", "property": "relaxed structure and formation energy", "method": {"name": "r²SCAN+rVV10", "program": "dft", "known_error": "On molecular and organic crystals with hydrogen in our tests, none with a Hubbard U, it put 14 formation energies 0.1 eV per atom below their measured enthalpies, and made volumes 5% too small, on average. Its competing phases and elements may have used any of our builds. Put on one zero, their energies agreed within 0.13 meV per atom in nine of ten, but about one magnetic run in fifty ended in another state."}, "notes": ["The hull is built from a list of measured and predicted phases of these elements, in the same method. Most of those were relaxed by a learned potential and then loosely by DFT, which in a few left the potential's cell as it was.", "The formation energy leaves out zero-point energy, which matters with so much hydrogen, and in our tests those of compounds rich in N–H bonds lay 0.06 to 0.19 eV per atom below their measured enthalpies.", "The cohesive energy is relative to free atoms, and not to free molecules.", "An organic compound can lie far above the hull and still keep, since its bonds change only over high barriers.", "The groups are judged by their atoms' distances, and leave out bonds to metals.", "A label such as C1 counts that element's sites, in the structure's order.", "The formation energy is relative to graphite, H₂ molecules, O₂ molecules, N₂ molecules and Cl₂ molecules.", "Our list of phases has no other structure of this formula, so none was compared.", "In a crystal of molecules, the gap in r²SCAN+rVV10 was typically 35 to 45% narrower than by G₀W₀ in our tests."], "structure": {"cell": {"a": 6.346, "b": 6.089, "c": 16.725, "beta": 90.04}, "sites": [["C", "4e", 0.1835, 0.0104, 0.2433], ["C", "4e", 0.1836, 0.0089, 0.3263], ["C", "4e", 0.2514, 0.1967, 0.2022], ["C", "4e", 0.2525, 0.1933, 0.367], ["C", "4e", 0.3169, 0.1174, 0.7441], ["C", "4e", 0.3181, 0.1193, 0.827], ["H", "4e", 0.1314, 0.6348, 0.8589], ["H", "4e", 0.1323, 0.6334, 0.7102], ["H", "4e", 0.1201, 0.2301, 0.9764], ["H", "4e", 0.2341, 0.0572, 0.0989], ["H", "4e", 0.2519, 0.0333, 0.477], ["H", "4e", 0.3695, 0.5235, 0.3605], ["H", "4e", 0.3674, 0.5262, 0.211], ["H", "4e", 0.3859, 0.2309, 0.9762], ["O", "4e", 0.256, 0.2049, 0.1213], ["N", "4e", 0.253, 0.1926, 0.4543], ["Cl", "4e", 0.2425, 0.793, 0.0191]], "relaxed_in": "r²SCAN+rVV10", "before_relaxation": {"source": "a measured one from the Crystallography Open Database", "space_group": "P2_1/c", "cell": {"a": 6.492, "b": 6.116, "c": 16.87, "beta": 90.03}, "sites": [["C", "4e", 0.1821, 0.0087, 0.2458], ["C", "4e", 0.1829, 0.0122, 0.3283], ["C", "4e", 0.2499, 0.1906, 0.2037], ["C", "4e", 0.2519, 0.1975, 0.3668], ["C", "4e", 0.316, 0.1226, 0.7434], ["C", "4e", 0.3173, 0.119, 0.8257], ["H", "4e", 0.136, 0.608, 0.8553], ["H", "4e", 0.143, 0.616, 0.7178], ["H", "4e", 0.147, 0.24, 0.972], ["H", "4e", 0.234, 0.076, 0.105], ["H", "4e", 0.253, 0.072, 0.4726], ["H", "4e", 0.359, 0.508, 0.3529], ["H", "4e", 0.362, 0.505, 0.2157], ["H", "4e", 0.365, 0.223, 0.9714], ["O", "4e", 0.2526, 0.1949, 0.1227], ["N", "4e", 0.2547, 0.2016, 0.4539], ["Cl", "4e", 0.2421, 0.784, 0.0199]]}}, "values": {"formation_energy_eV_per_atom": -0.312, "energy_above_hull_meV_per_atom": 163, "cohesive_energy_eV_per_atom": 4.66, "band_gap_eV": 3.91, "gap_is_direct": true, "least_direct_gap_eV": 3.91, "density_g_per_cm3": 1.5, "volume_Å3_per_atom": 9.5, "magnetic_order": "none", "covalent_groups_of_non_metals_per_formula_unit": {"C6H8NO": 1}, "dimensions_of_bonding": 0, "is_polar": false, "nearest_neighbours_Å": {"H–O": 0.98, "H–N": 1.03, "C–H": 1.08, "C–O": 1.35, "C–C": 1.38, "H–Cl": 2.09}, "neighbours": {"C1, C2, C5 and C6": "1 H at 1.08 Å and 2 C at 1.38 to 1.39 Å (C–C–C 119 to 120°)", "C3": "1 O at 1.35 Å and 2 C at 1.39 Å", "C4": "2 C at 1.38 and 1.39 Å and 1 N at 1.46 Å", "H1, H2, H6 and H7": "1 C at 1.08 Å", "H3 and H8": "1 N at 1.03 Å, facing 1 Cl at 2.31 to 2.36 Å (N–H···Cl 149°)", "H4": "1 O at 0.98 Å, facing 1 Cl at 2.09 Å (O–H···Cl 161°)", "H5": "1 N at 1.04 Å, facing 1 Cl at 2.11 Å (N–H···Cl 178°)", "O": "1 H at 0.98 Å and 1 C at 1.35 Å", "N": "3 H (2 at 1.03 and 1 at 1.04 Å) and 1 C at 1.46 Å", "Cl": "2 H at 2.09 and 2.11 Å (160° apart)"}, "lowest_mixture_of_other_formulas": [{"formula": "NH4Cl", "space_group": "P-43m", "share_of_atoms": 0.353, "formation_energy_eV_per_atom": -0.706, "structure_is_from": "the Materials Project"}, {"formula": "C", "share_of_atoms": 0.324}, {"formula": "H2O", "space_group": "R-3", "share_of_atoms": 0.176, "formation_energy_eV_per_atom": -1.067, "structure_is_from": "the Materials Project"}, {"formula": "CH4", "space_group": "I-43m", "share_of_atoms": 0.147, "formation_energy_eV_per_atom": -0.258, "structure_is_from": "the Materials Project"}], "energy_above_that_mixture_meV_per_atom": 163}, "measured": ["Measured at 173 K: a = 6.492 Å, b = 6.116 Å, c = 16.870 Å and β = 90.03° (Perumalla et al., CrystEngComm, 2011; COD 7207517). The relaxed volume is 3.5% smaller. In the measured cell, the relaxed fractional coordinates put every atom but H within 0.07 Å of its measured place, and every H within 0.25 Å. A measured place of H is often rough, above all where it was found with X-rays, which hardly see H and put it too near the atom that it is bonded to.", "Measured: volume 9.85 Å³/atom (173 K, diffraction)."], "notes_on_the_results": {"notes": ["DFT reaches this structure both by itself and after a learned potential has taken the relaxation's first steps. No distortion of lower symmetry was looked for, except any that an order of spins or orbitals brings, so the crystal may be unstable against one.", "The strongest bonds, judged by their lengths, form separate C₆H₈ON groups and single Cl atoms, and the shortest contact between those is H–Cl at 2.09 Å. Between atoms other than H it is O–N at 2.86 Å.", "The relaxed crystal is itself among the listed phases, and the Materials Project or the COD lists a sample in its space group.", "No moments survive from a start with parallel spins.", "The band gap is direct, at Γ."]}, "run_times": {"relaxation_and_ground_state": ["The learned potential PET-MAD, first guess at the structure, which DFT may not use (68 atoms): 41 s on 4 vCPUs (AMD EPYC).", "r²SCAN+rVV10 single point, 2 runs (68 atoms, 18 k-points, spin-polarised): 10 to 17 s each on 16 vCPUs.", "r²SCAN+rVV10 relaxation, 2 runs (68 atoms): 5 s (12 k-points, 7 steps) and 7 s (18 k-points, 11 steps) on one H100 GPU.", "r²SCAN+rVV10 relaxation (68 atoms, 12 k-points, 7 steps): 61 s on 4 vCPUs (Intel Xeon Platinum 8259CL).", "r²SCAN+rVV10 relaxation (68 atoms, 60 k-points, 2 steps): 12 s on 16 vCPUs (AMD EPYC).", "r²SCAN+rVV10 single point with band energies, 2 runs (68 atoms, 18 k-points): 7 s (bands at 5 k-points) and 34 s (bands at 42 k-points) on 16 vCPUs (AMD EPYC).", "Together these used 28 vCPU-minutes and 12 s of an H100."]}}